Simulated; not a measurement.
{"formula": "Sr4NpN4", "space_group": "C2/m", "property": "refractive index and optical absorption", "method": {"name": "r²SCAN+rVV10 by independent particles, moved to HSE06's gap, without excitons, local fields, phonons or spin–orbit coupling", "program": "dft", "known_error": "We have no test on magnets, and in our tests on 54 other crystals with direct gaps over 1.2 eV, it missed the refractive index measured below the gap by 3% on average."}, "notes": ["Spin–orbit coupling, which is left out, splits a partly filled f shell, and may change the gap and this spectrum markedly.", "The onsets share the error of HSE06's gap. We have no test on such magnets, and in our tests on four magnetic dioxides of actinides HSE06 missed the measured gap by 0.3 eV on average.", "The remaining notes are on the crystal's structure and ground state.", "A partly filled 5f shell has several states in r²SCAN, and a calculation can end in one that is up to 0.1 eV per atom above the lowest, with another gap and another ranking of the magnetic orders.", "The ground state's moments on neptunium are the spins alone, without the orbital moments that spin–orbit coupling brings. The real moments on neptunium, and their order, may be quite different, or they may vanish.", "r²SCAN puts the filled 5f levels of neptunium too high and the empty ones too low, so the real gap may be much wider than r²SCAN's.", "The ground state's two gaps alone don't show whether spin–orbit coupling has inverted the bands.", "r²SCAN+rVV10 can choose the wrong magnetic order, or give one to a crystal that really has none."], "caution": "Some of these results are doubtful; see the notes after them.", "structure": {"cell": {"a": 12.091, "b": 3.624, "c": 9.76, "beta": 110.56}, "sites": [["Sr", "4i", 0.2239, 0, 0.8343], ["Sr", "4i", 0.4256, 0, 0.6633], ["Np", "2a", 0, 0, 0], ["N", "4i", 0.1303, 0, 0.1943], ["N", "4i", 0.4112, 0, 0.0778]], "relaxed_in": "r²SCAN+rVV10", "starting_structure": "a calculated one from the Alexandria database"}, "values": {"refractive_index_at_long_wavelengths": 3.23, "electronic_permittivity": 10.4, "refractive_index_at_589_nm": 2.33, "refractive_index_at_589_nm_by_polarisation": {"at 10° from a": 1.72, "nearly perpendicular to the ac plane": 2.34, "nearly perpendicular to the ab plane": 2.83}, "birefringence_at_long_wavelengths": 0.752, "birefringence_at_589_nm": 1.105, "abbe_number": null, "onset_of_direct_absorption_at_1_per_μm_eV": 0.77, "onset_above_band_gap_eV": 0.64, "onset_of_direct_absorption_at_10_per_μm_eV": 0.89, "direct_absorption_at_589_nm_per_μm": 15, "efficiency_of_an_ideal_solar_cell_0.5_μm_thick_by_direct_absorption_percent": 0.2}, "ground_state": {"method": "r²SCAN+rVV10", "program": "dft", "energy_above_hull_meV_per_atom": 13, "magnetic_order": "antiferromagnetic"}, "notes_on_the_results": {"notes": ["Every transition is moved up by 0.18 eV, which makes the least direct gap 0.67 eV, as in HSE06. The band gap in HSE06 is 0.13 eV, and without phonons nothing is absorbed between the two.", "The transition across r²SCAN+rVV10's least direct gap is weak: its Kane energy 2|p|²/m is 0.07 eV, as a mean over polarisations. No transition at that point up to 3.0 eV higher has a mean Kane energy of 1 eV.", "Some polarisation reaches 1 per μm at 0.71 eV, and at 0.87 eV all of them do, a spread of 0.16 eV. The first polarisation lies at 40° from b and the last at 50° from c, 73° apart.", "Up to 8 eV, the mean ε₂, smoothed by 0.1 eV, has peaks of 11 at 1.1 eV, 5.6 at 2.9 eV and 5.0 at 4.2 eV.", "Light of 589 nm lies above the direct gap, so the index there is the real part of a complex one, which we haven't tested and which can change fast with the wavelength. The mean index rises by 0.4620 from 656 to 486 nm, for an Abbe number of 2.9, which doesn't count, since the crystal absorbs at or near those wavelengths.", "Sunlight (AM1.5G) offers 69.0 mA/cm² above the band gap of 0.13 eV, of which a film 500 nm thick on a mirror, with no reflection at its front, absorbs 58.0 by direct transitions. With only the radiative loss of a perfect absorber with that gap, a film's efficiency would be 0.2%.", "In a magnet one shift for all transitions is crude, and those within an ion's own shell, which colour many such crystals, are missing. Its magnetic order, with its orbitals, has less symmetry than the given structure, and so adds to any difference between polarisations. Domains, or warmth, would average that part out. Local fields would lower the index and the absorption most for light polarised perpendicular to its layers. In our tests on four layered semiconductors, that index less the one within the layers was 0.2 to 0.6 too high, so a large birefringence may be half the real one, and a small one many times too small or of the wrong sign. With Np, spin–orbit coupling could lower the edge by anything from almost nothing to about 1.2 eV, and no value from this spectrum is corrected for that. If p, d or f levels of Np form a band edge, spin–orbit coupling mixes them, which can brighten a weak or forbidden transition, though not one that parity forbids, and can shrink the spread between polarisations. r²SCAN+rVV10 misplaces the f levels of Np, so the transitions from or to them are unreliable.", "The remaining notes are on the crystal's structure and ground state.", "In its magnetic order, a distortion strains the crystal by up to 0.3% and shifts atoms by up to 0.02 Å, which is averaged out in the structure that is given."]}, "run_times": {"this_property": ["HSE06 single point with band energies, 3 runs (18 atoms, 24 k-points, spin-polarised): from 14 min (bands at 5 k-points) to 29 min (bands at 7 k-points) on 16 vCPUs (Intel Xeon), summing to 69 min.", "PBEsol+U single point, 2 runs (18 atoms, 8 k-points, spin-polarised): 16 to 18 s each on 4 vCPUs (Intel Xeon).", "PBEsol+U search for the lowest filling of the orbitals (18 atoms, 8 k-points, spin-polarised, light settings): 9 s on 4 vCPUs (Intel Xeon).", "r²SCAN+rVV10 single point with independent-particle optics, 2 runs (18 atoms, 120 k-points, spin-polarised): 2.6 min (1 k-point for the optics, 87 empty bands) and 36 min (139 empty bands, k·p interpolation between the k-points) on 16 vCPUs (Intel Xeon).", "Together these used 29 vCPU-hours."]}}